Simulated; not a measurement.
{"fragment": "H2", "formula": "H2", "covered_by": "(Cp)*, 4 in the cell, or 2.2 a nm²", "abbreviations": {"Cp": "cyclopentadienyl, C5H5"}, "face": "Rh(211)", "about": "Part of a network of reactions for the thermal atomic layer deposition of Rh on itself. The slab was cut from the crystal at rev-vdW-DF2's lattice (a = 3.811 Å), and is 8.4 Å thick, with its lowest 50% of atoms held. It has (111) terraces three atoms wide, between (100) steps. In rev-vdW-DF2's tests of this slab with Cl, CO and an adatom, a finer k-mesh than the energies' moved an energy of adsorption by up to 0.02 eV (1.3%), a wider cell (where the site was the same) by 0.006 eV (0.4%), and more held layers by 0.03 eV (1.7%), where the percentages are of those energies' mean size. The clean slab has no moment in rev-vdW-DF2, but r²SCAN+rVV10 has a magnetic state that is 2 meV an atom lower, which isn't used.", "method": "Plane-wave PAW DFT in our DFT code. rev-vdW-DF2 made the structures and vibrations, from starts that learned potentials proposed, and r²SCAN+rVV10, optB88-vdW and RPBE are single points on those structures. optB88-vdW is close kin to rev-vdW-DF2, so their agreement shows little. RPBE has no dispersion, so it binds large fragments too weakly, to the slab and to each other. A star marks what is adsorbed. Energies are electronic, with no zero-point energy unless they say so. PET-MAD ran with D3 dispersion. The slab is Rh120, with its lowest 60 atoms held, in a cell of 1.78 nm² by 25 Å, with a dipole correction. Its k-mesh is 2×2 shifted for structures and 2×2 shifted for energies, which are extrapolated from a Gaussian smearing of 0.2 eV. Each energy had a search for lower electronic states. rev-vdW-DF2's also tested for a magnet, and the other methods have spin only where it found one. In a bond or a structure the slab's atoms are marked (s) and the layer's (l), and z is from the slab's highest atom under the layer alone. Atoms count as bonded within 1.22 times the sum of their covalent radii plus 0.1 Å, and hollows of different stacking aren't told apart. Wavenumbers are with the slab held still, so by the reduced mass the stretch of a bond to one of its atoms is too low, by up to about half where that atom is much the lighter. The layer is held still too, so the stretch of a heavy atom's bond to one of its light atoms can be several times too low. The layer's copies are spectators, and whatever the equation names is added to them. Every structure has that same count, which stay whole on the slab but are arranged anew, and its energy is taken against the layer alone, as its own search arranged it, which needn't be the lowest way. What is added can squeeze the spectators into the rest of a small cell, which can cost more than on a wide face at this coverage. Only a metal atom that is added, bare or in a complex, may bond to spectators, and not if one of its ligands is their like. Any other bond to one counts as another species, and so as another step. Whether such a layer would form, or last at a process's temperature, isn't tested here.", "the_layer_alone_in_rev-vdW-DF2": {"copies_by_their_bonds": {"C to 1 Rh (×5)": 4}}, "known_errors": ["Against 9 binding energies of H, O and small molecules on Ru, Rh and Ir, derived from measurements, the mean absolute error was 0.33 eV (29% of the mean size) in rev-vdW-DF2, 0.49 (43%) in r²SCAN+rVV10, 0.33 (29%) in optB88-vdW and 0.29 (25%) in RPBE. In rev-vdW-DF2, all of them were too strong. RPBE's error is mostly that of NH₃ and two alkanes, which it binds too weakly or not at all. In rev-vdW-DF2, 7 differences between them of over 0.2 eV (0.61 on average) were 25% off, and 100% had the right sign. So rev-vdW-DF2 missed our pass mark (0.2 eV and 25%, with differences under 50% off and 85% right in sign). Trends between faces are barely tested. No measured case had a halogen, a precursor or a large ligand, or was on Mo or a compound.", "That check is of clean faces. Among spectators only two values were checked, water's binding among O on Ru and CO's barrier to burning among O on Rh (with 0.44 of a layer, against the measured 0.5), and the mean absolute error was 0.18 eV (20% of the mean size) in rev-vdW-DF2, 0.33 (37%) in r²SCAN+rVV10, 0.18 (21%) in optB88-vdW and 0.27 (30%) in RPBE. These are too few for a pass.", "A lower arrangement may exist. A fragment that is no step's reactant has seldom had such a start.", "Of 161 random states and tops on covered faces, a search twice as long from another seed found one lower by over 0.1 eV for 29 (18%), by 1.12 eV at most, and only a higher one for 25. It found one for 1 of the 2 that had none.", "In 14 random cases with no spin in the narrower cells, VASP's r²SCAN+rVV10 gave the saddles' heights over their two ends within 0.008 eV of this program's on average (1.0% of their mean size), and 0.04 eV at worst."], "search": "The learned potential PET-MAD relaxed 56 starts, and then 32 changes to the lowest. The starts brought the free molecule down onto the layer or into a hole in it, or took its poses from the clean face, so a lower form may lie behind a barrier. Some were set aside, as it broke up (24 starts). Another learned potential relaxed the lowest again. DFT relaxed 5 of the proposed structures.", "reaction": "H2(g) → H2*", "its_energy_eV": {"covered": {"rev-vdW-DF2": -0.19, "r²SCAN+rVV10": -0.32, "optB88-vdW": -0.16, "RPBE": 0.0, "range": "0.32 eV, 191% of their mean size (0.16 eV without RPBE)", "signs": "too near zero to tell"}, "clean": {"rev-vdW-DF2": -0.59, "r²SCAN+rVV10": -0.75, "optB88-vdW": -0.52, "RPBE": -0.38}}, "rise_from_the_clean_face_eV": {"rev-vdW-DF2": 0.4, "r²SCAN+rVV10": 0.44, "optB88-vdW": 0.36, "RPBE": 0.38, "range": "0.08 eV, 20% of their mean size (0.08 eV without RPBE)", "signs": "agree"}, "entrance": "PET-MAD pressed the molecule through the layer onto the slab and lifted it off in several ways, and DFT relaxed only the highest point of the lowest one or two, with the height of its centre held and springs that keep its bonds from stretching far, which can raise it. A point whose layer then moved by over 0.8 Å is passed over, so the easiest way in may be lower. It lay 4.1 Å from the slab, and at 0.41 eV against the free molecule in rev-vdW-DF2. It was still 1.5 Å above the layer there, so that energy probably comes from bending the molecule or rearranging the layer, which weren't told apart. It may be a real cost of getting ready to bind, or may be the search's.", "in_rev-vdW-DF2": {"bonded": "H to 1 Rh (×2)", "bonded_on_the_clean_face": "H to 1 Rh (×2)", "bonds_to_the_slab_Å": {"H1–Rh(s)": [1.7], "H2–Rh(s)": [1.7]}, "own_bonds_Å": {"H1–H2": 0.92}, "bader_charge_e": -0.04, "bader_charges_e": {"H1": -0.02, "H2": -0.02}, "work_function_eV": {"the_layer_alone": 3.97, "with_it": 3.97}, "wavenumbers_cm-1": "221 368 409 782 1669 2350", "to_the_nearest_spectators_Å": ["H1–H(l) 2.37", "H2–H(l) 2.40", "H1–H(l) 3.48"], "structure_Å": "H1 0.00 0.00 1.61; H2 -0.91 0.11 1.62; Rh(s) -0.47 0.12 -0.02; H(l) 0.37 2.25 2.26; H(l) -1.82 -2.08 2.01; H(l) 2.65 2.25 1.80"}, "notes": ["Some of the clean face's values are from a cell of another width."], "doubts": ["Some of these results are doubtful; see the notes after them."], "notes_on_the_results": {"doubts": ["On PET-MAD 24 of 56 starts of H2* broke up, so it may split where it reaches the slab, as most of those starts put it in a ready hole in the layer. Its state is only the lowest that stayed whole.", "On PET-MAD 13 of 40 starts of H2* on the clean face broke up, so it may split as it lands. Its state is only the lowest that stayed whole."]}, "run_times": ["a search for a fragment's layers with the learned potential PET-MAD (220 atoms): 8,551 s on 16 vCPUs (AMD EPYC).", "anneals by molecular dynamics, and relaxations with a learned potential, and not DFT (160 atoms): 145 s on one shared H100.", "relaxations with a learned potential, and not DFT, 2 runs (160 to 162 atoms): 2 s each on one shared H100.", "rev-vdW-DF2 relaxation of a slab in our DFT code, 10 runs (160 to 162 atoms): 212 to 640 s each on 16 vCPUs (AMD EPYC, Intel Xeon).", "rev-vdW-DF2 single point on a slab in our DFT code, with a search for lower electronic states, 6 runs (160 to 162 atoms): 90 to 1,402 s each on 16 vCPUs (AMD EPYC, Intel Xeon).", "a search for a fragment's poses with the learned potential PET-MAD (122 atoms): 992 s on 16 vCPUs (Intel Xeon).", "a search for a fragment's poses among spectators with the learned potential PET-MAD (162 atoms): 1,623 s on 16 vCPUs (Intel Xeon).", "r²SCAN+rVV10 single point on a slab in our DFT code, with a search for lower electronic states, 3 runs (160 to 162 atoms): 418 to 599 s each on 16 vCPUs (AMD EPYC, Intel Xeon).", "optB88-vdW single point on a slab in our DFT code, with a search for lower electronic states, 3 runs (160 to 162 atoms): 124 to 162 s each on 16 vCPUs (Intel Xeon).", "RPBE single point on a slab in our DFT code, with a search for lower electronic states, 3 runs (160 to 162 atoms): 103 to 150 s each on 16 vCPUs (AMD EPYC, Intel Xeon).", "rev-vdW-DF2 force constants of an adsorbate by finite differences in our DFT code (162 atoms): 646 s on 16 vCPUs (Intel Xeon).", "rev-vdW-DF2 relaxation with a molecule's height held in our DFT code, with the learned potential PET-MAD choosing the steps, 2 runs (162 atoms): 239 to 316 s each on 16 vCPUs (Intel Xeon)."]}